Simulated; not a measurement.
{"formula": "Al4TiO8", "space_group": "C2/m", "property": "point defect", "of": {"defect": "Cl on O's site", "site": ["O", "4i", 0.439, 0, 0.0834]}, "method": {"name": "r²SCAN supercell at one k-point, searched from several starting structures in PBEsol, corrected for its size, and set against HSE06's band edges", "program": "VASP 6.6.1, with our DFT code for the band edges and the permittivity, and pydefect 0.10.1 for the correction", "known_error": "Twenty donors' levels were 0.15 eV from measured ones on average, but the seven deeper than 0.1 eV were 0.4 off and the worst 1.4; formation energies were 0.5 eV off for Schottky and Frenkel pairs, nearly all in halides, and a like calculation of neutral oxygen vacancies was 0.8 eV off."}, "notes": ["Only the nearest neighbours are listed, so longer bonds may be left out. In such a compound of Ti, HSE06's gap may be too wide as well as too narrow, and the levels' depths err with it. The edges' error also passes into the formation energies of charged states, and of those with a shallow or localised carrier.", "The remaining notes are on the crystal's structure and ground state.", "The gap in r²SCAN is typically 20 to 30% too narrow, by our tests."], "caution": "Some of these results are doubtful; see the notes after them.", "values": {"host_band_gap_eV": 4.17, "stable_charges": [1, 0], "further_charges_may_be_stable": true, "transition_levels": [{"charges": "+1/0", "above_valence_band_eV": 3.01, "below_conduction_band_eV": 1.17, "kind": "electron localised at the defect"}], "formation_energy_with_fermi_level_at_valence_band_top_eV": {"+1": -2.15, "0": 0.86}, "formation_energy_with_fermi_level_in_mid_gap_eV": -0.06, "growth_for_these_energies": {"favours_the_defect": "most", "chemical_potentials_from_elements_at_0_K_eV": {"Cl": -1.9, "O": -4.0}, "in_equilibrium_with": ["the phases into which the crystal would decompose, in its place", "solid TiO₂ from the Materials Project", "solid TiOCl from our own calculations"]}, "unpaired_electrons": {"+1": 0, "0": 1}, "capture_of_a_carrier": {"charge_before": 0, "captures": "hole", "zero_phonon_line_eV": 3.01, "relaxation_energy_eV": 0.86, "mean_phonon_energy_meV": 88, "huang_rhys_factor": 9.7, "classical_barrier_to_nonradiative_capture_eV": 1.35, "emission_peak_if_radiative_eV": 2.15, "emission_width_at_300_K_eV": 0.67}}, "structure": {"cell": {"a": 11.724, "b": 2.935, "c": 9.248, "beta": 123.82}, "sites": [["Al", "4i", 0.238, 0, 0.6323], ["Al", "4i", 0.4631, 0, 0.2892], ["Ti", "2a", 0, 0, 0], ["O", "4i", 0.1047, 0, 0.6846], ["O", "4i", 0.1702, 0, 0.2259], ["O", "4i", 0.3564, 0, 0.5435], ["O", "4i", 0.439, 0, 0.0834]], "relaxed_in": "r²SCAN", "starting_structure": "a calculated one, made by putting other elements into a structure from the Materials Project or the Crystallography Open Database and relaxing it with the learned potential PET-OMat"}, "ground_state": {"method": "r²SCAN", "program": "our DFT code", "energy_above_hull_meV_per_atom": 21, "magnetic_order": "none"}, "notes_on_the_results": {"notes": ["Charges from +1 to −1 were calculated, in a supercell of 104 atoms whose images lie 11.0 Å apart. There, at one mean-value k-point, away from Γ, VASP relaxed twelve defect structures with PBEsol, and then, with r²SCAN, the best at each charge that the defect held. A relaxation stops, often at its first step in the second functional, once it is predicted to gain under 4 meV more in the first or 8 meV in the second, and that gain is counted. One that runs out of steps may have up to 50 meV left. The size correction (after Kumagai and Oba) uses a static permittivity of 8 to 43 by axis. Of three sites it is on the one that is lowest at a charge of +1, by 0.43 and 0.65 eV in PBEsol. Its other charges were started only there, and on another site its levels may differ. Of the four sites that O has, only three were calculated.", "Aligned by the mean electrostatic potential, HSE06's valence-band top lies 0.84 eV below r²SCAN's, and its conduction-band bottom 0.45 eV above r²SCAN's, whose gap is 2.88 eV with the supercell's settings. Unless it is said below, a deep level stays put while those edges move, so its depth changes by that edge's shift.", "At the level (+1/0) the electron is localised on and around one Ti (one with 6 O neighbours). Its energy is taken from the orbital that it fills, in the distorted cell with that orbital empty, since r²SCAN would spread it out, and moves with the conduction-band bottom from r²SCAN to HSE06. It isn't known whether the defect can turn negative, since no starting structure put a second electron into the first one's distortion.", "At a charge of +1, it has 1 Al at 2.17 Å and 2 Ti at 2.52 Å, where O had 1 Al at 1.76 Å and 2 Ti at 1.97 Å, and lies 0.7 Å off the site. At a charge of 0 the defect has the localised electron. 42% of its orbital is on one Ti, with 38% on another Ti nearby. The first Ti's 6 bonds to O, of 1.92 to 2.04 Å, lengthen by between 0.00 and 0.08 Å.", "These energies put the crystal 21 meV per atom above its competing phases of other formulas, which is within the functional's error, so it is taken as level with them, which narrows the chemical potentials' range or fixes them.", "At a charge of 0 the defect can capture a hole from the valence-band top, which frees 3.01 eV. The atoms then move, by 1.0 amu^½ Å in mass-weighted distance, and give 0.86 eV to phonons, so the emission peaks at 2.15 eV. Of that relaxation, 0.43 eV is the correction for the cell's size, mostly for the ions' polarisation beyond it. The motion and its forces are only those within the cell. By the forces that set off that motion, the phonons' mean energy is 88 meV, and so the Huang–Rhys factor is 9.7. That makes the band 0.65 eV wide at half its height in the cold, and 0.67 eV at 300 K. The two states' parabolas cross 1.3 eV up, which is the classical barrier to capture without light. Any error in HSE06's gap passes into these energies. Stiff modes rule the phonons' mean energy, so the Huang–Rhys factor is a lower bound. The hole is taken from its band's edge, though by this method it first traps itself in this crystal, by 1.10 eV, which would lower the zero-phonon line by as much. In our tests in GaN, this method's emission peaks were 0.15 to 0.9 eV too low.", "At a charge of −1 the extra electrons spread widely from each of the search's usual starting structures that settled in PBEsol, whose conduction band lies too low. So four distorted starting structures were relaxed again at a k-point where that band lies 0.31 eV higher. None gave a settled structure with those electrons localised in the gap. A DX centre isn't ruled out.", "These further numbers aren't settled. A state at a charge of −1 isn't counted, since this method can't put a further, loosely held electron on the same footing as the trapped first one. If it is counted, then by r²SCAN's own states, at +1 and −1, without the trapped one, (+1/−1) lies 0.01 eV below the conduction-band bottom. A carrier in a wide orbital is counted from its band edge there, and moves with it from r²SCAN to HSE06. The energy of so spread an electron depends on the cell. At its one k-point, the perfect crystal's lowest empty level lies 0.00 eV above the conduction-band bottom.", "By this method an electron also traps itself in the perfect crystal, by 0.65 eV, so no more than the rest of its depth binds it to the defect.", "Cl₂ and O₂ are taken as no richer than at 1000 K and 1 bar, and all else is at 0 K. With the Fermi level less than 2.15 eV above the valence-band top its energy is below zero, so it would form until it had pushed the Fermi level back."]}, "run_times": {"this_property": ["Our DFT code, r²SCAN single point (13 atoms, 80 k-points): 6 s on 4 vCPUs (Intel Xeon 6975P-C).", "Our DFT code, HSE06 single point with band energies (13 atoms, 108 k-points, bands at 3 k-points): 63 s on 16 vCPUs (AMD EPYC).", "Our DFT code, r²SCAN single point with band energies (13 atoms, 144 k-points, bands at 4 k-points): 9 s on 4 vCPUs (AMD EPYC).", "Our DFT code, r²SCAN DFPT Γ-point phonons, permittivity and Born charges with their ground state (13 atoms, 108 k-points, further k-points of its own for the field's response): 40 s on 4 vCPUs (Intel Xeon 6975P-C).", "pydefect, finite-size charge corrections, 16 runs: 2 to 3 s each on 4 vCPUs (AMD EPYC), summing to 45 s.", "Its runs, timed or not, include those on the perfect crystal, and any on an element, but not those behind its hull of competing phases."]}}